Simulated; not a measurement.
{"formula": "Hf3Zr3CoAl2", "space_group": "P-62m", "property": "magnetic ground state among collinear orders", "method": {"name": "r²SCAN", "program": "dft", "known_error": "On metals of V to Ni other than oxides and halides in our tests, it told rightly whether a magnet has a net moment or is an antiferromagnet in 82 of 96, made strong magnets' net moments 14% too large on average, and gave moments to 13 of 22 that have no magnetic order. Its competing phases and elements may have used any of our builds. Put on one zero, their energies agreed within 0.13 meV per atom in nine of ten, but about one magnetic run in fifty ended in another state."}, "notes": ["The moments are spins alone, and a site's is that within a sphere whose radius is about 0.4 of its atom's shortest bond.", "The values with spin–orbit coupling rest on a further run, with no atom moved and the spins started along c. All the others leave it out.", "r²SCAN puts the magnetic metals Cr, Fe and Co too low in energy beside many of their compounds, so one that has been made can seem unstable, most of all where that element is among its competing phases.", "This is the lowest state found from five collinear starts."], "caution": "Some of these results are doubtful; see the notes after them.", "structure": {"cell": {"a": 7.866, "c": 3.332}, "sites": [["Hf", "3f", 0.2465, 0, 0], ["Zr", "3g", 0.5994, 0, 0.5], ["Co", "1b", 0, 0, 0.5], ["Al", "2c", "1/3", "2/3", 0]], "relaxed_in": "r²SCAN", "starting_structure": "a calculated one from the Open Quantum Materials Database"}, "values": {"magnetic_order": "ferromagnetic", "kind_of_order_is_decided_in_this_method": false, "net_moment_μB_per_formula_unit": 0.45, "magnetisation_T": 0.029, "site_moments_μB": {"Zr": 0.03, "Co": 0.07}, "spin_polarisation_at_fermi_level_percent": -12, "with_spin_orbit": {"sizes_of_spin_moments_μB": {"Co": 0.12}, "net_spin_moment_μB_per_formula_unit": 0.57}, "without_it_on_the_same_k_points": {"sizes_of_spin_moments_μB": {"Co": 0.17}, "net_spin_moment_μB_per_formula_unit": 0.81}}, "ground_state": {"method": "r²SCAN", "program": "dft", "energy_above_hull_meV_per_atom": 12}, "notes_on_the_results": {"notes": ["Its moments are too faint for the states to be ranked, so the kind of order isn't decided.", "The polarisation is averaged over about 0.1 eV, and is negative since it favours the minority spin.", "DFT often gives a metal weak moments that the real one lacks, so this one's may not be real.", "Its states at the Fermi level have no value with spin–orbit coupling, since the ground state and the further runs with it and without it don't all have the same net moment, which may or may not be the coupling's doing."]}}